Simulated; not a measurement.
{"formula": "IrSbAs", "space_group": "P2_1/c", "property": "Bader charges", "method": {"name": "r²SCAN, with Bader's analysis of the density", "program": "our DFT code", "known_error": "In our tests on over 100 crystals, our DFT code's and VASP's mean charges of an element differed by 0.01 e in the median, and by about 0.3 e at most, in perchlorates, where our DFT code's match a calculation with all the electrons."}, "notes": ["A Bader charge is not an oxidation state: in a salt it's usually smaller, and in an alloy it also counts how the atoms share the space.", "Our own script averages the atoms' charges, and gives any maximum of the density on a bond between two like atoms of a non-metal or metalloid to those atoms.", "The values leave out spin–orbit coupling."], "caution": "The crystal's structure or ground state is in some doubt; see the notes after the results.", "values": {"mean_charges_e": {"Ir": -0.56, "Sb": 0.57, "As": -0.01}, "mean_basin_volumes_Å3": {"Ir": 19.8, "Sb": 21.4, "As": 18.6}}, "structure": {"cell": {"a": 6.383, "b": 6.344, "c": 6.442, "beta": 113.64}, "sites": [["Ir", "4e", 0.2153, 0.008, 0.204], ["Sb", "4e", 0.3459, 0.6276, 0.1301], ["As", "4e", 0.1524, 0.136, 0.8226]], "relaxed_in": "r²SCAN", "starting_structure": "a calculated one from the Alexandria database"}, "ground_state": {"method": "r²SCAN", "program": "our DFT code", "energy_above_hull_meV_per_atom": 0, "magnetic_order": "none"}, "notes_on_the_results": {"notes": ["The remaining notes are on the crystal's structure and ground state.", "Without spin–orbit coupling, a narrow gap in r²SCAN of a compound of Sb, Te, Hg or Tl can be too wide as well as too narrow."]}, "run_times": {"this_property": ["Our DFT code, r²SCAN single point with Bader charges (12 atoms, 180 k-points): 44 s on 4 vCPUs (AMD EPYC)."]}}